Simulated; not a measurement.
{"material": "amorphous Pr₀.₆Mg₀.₄O₁.₃ on GaN", "family": "amorphous insulators on GaN and silicon carbide", "design": {"channel": "GaN", "host": "Pr", "guest": "Mg", "share": 0.4, "nitrogen": 0}, "what": "one cell of amorphous Pr₀.₆Mg₀.₄O₁.₃", "formula": "Mg17Pr26O56", "method": "Quenched from the melt with the learned potential PET-MAD, which also gave the vibrations, and relaxed with its cell in r²SCAN (our DFT code). The gap with vibrations is from one snapshot, so its difference from the gap at rest is noisy. A gap is at Γ. It passes over one filled level for every 20 anions, and up to as many empty ones that are spread over fewer than ten atoms. The optical permittivity is from r²SCAN in VASP.", "check_against_measurements": {"summary": "Barriers for holes were compared with 18 photoemission values from three groups, mostly of simple oxides on GaN. A change of insulator within one group's values was 0.63 eV off, against 1.03 eV for predicting no change, but among the metal oxides alone it was hardly better than predicting no change. Barriers for electrons failed the same check (1.6 eV off, no better than no change), and oxynitrides, the interface's own dipole and the other properties are unchecked.", "properties": {"barrier for holes": {"bar": "missed, with an error in a change of 0.63 eV, where 0.5 was allowed and predicting no change gives 1.03", "least_change_taken_as_resolved": "0.65 eV"}}, "failed": {"barrier for electrons": "an error in a change of 1.63 eV, against a bar of 0.50 and 1.60 for predicting no change"}}, "known_limit": "Against 12 measured cases on GaN and SiC, ten of this method's conduction edges were within about 0.8 eV, as often high as low. MgO's was about 3 eV too low, and that of an oxide of Al and Ti 1.5 eV too high. So a change in the barrier for electrons between insulators was no better than predicting none. Where our DFT code holds a lanthanide's 4f shell in the core, it uses pslibrary's PAW files with an added f projector. That projector was set by agreement with VASP, so a repeat in VASP isn't wholly independent.", "caveats": ["The learned potential treated Pr as La. DFT has Pr with its 4f shell in the core, so the edges leave out any 4f levels.", "By our own rule, a cell is partly crystallised if its cations' strongest Bragg peak is over half a perfect crystal's. Glassy ones have 0.15 to 0.4 of it, and some lie between.", "The hybrid's gaps of these glasses can miss those of real films by about 2 eV either way. Silica's is 9.9 eV against a measured 8.9 (Afanas'ev and Stesmans, 2000), and MgO's barriers on GaN are 2.3 eV for holes and 0.1 for electrons, against a measured 1.2 and 2.8 (Supardan and colleagues, 2019)."], "quench_ps": 13.8, "partly_crystallised": false, "density_g_cm3": 5.432, "optical_permittivity_zz": 3.819, "gap_ev": {"r2scan": 3.564, "hse06": 4.471, "dielectric_dependent_pbe0": 5.303, "dielectric_dependent_pbe0_with_vibrations": 5.095}, "cations": {"Mg": {"anions_around": 4.294, "median_bond_angstrom": 1.983}, "Pr": {"anions_around": 6.308, "median_bond_angstrom": 2.445}}, "largest_force_left_ev_angstrom": 0.03, "structure_from_learned_potential": {"lattice_angstrom": [[11.581, 0.0, 0.0], [0.0, 11.581, 0.0], [0.0, 0.0, 11.581]], "sites_fractional": [["O", 0.4235, 0.6157, 0.9612], ["Pr", 0.7821, 0.822, 0.8062], ["O", 0.0439, 0.7915, 0.6855], ["O", 0.6079, 0.6867, 0.7397], ["Pr", 0.1659, 0.3214, 0.209], ["Pr", 0.9877, 0.5605, 0.3334], ["O", 0.2848, 0.55, 0.6373], ["Pr", 0.4468, 0.1107, 0.1707], ["O", 0.5226, 0.7931, 0.1152], ["O", 0.6807, 0.2659, 0.1926], ["Mg", 0.5546, 0.0621, 0.9155], ["O", 0.388, 0.0282, 0.9477], ["Pr", 0.493, 0.5898, 0.5674], ["O", 0.5986, 0.9059, 0.8562], ["O", 0.1119, 0.4078, 0.7819], ["Mg", 0.224, 0.6254, 0.1217], ["Mg", 0.3396, 0.3418, 0.3999], ["Pr", 0.5888, 0.4072, 0.3131], ["O", 0.222, 0.6873, 0.8358], ["Mg", 0.0865, 0.24, 0.7747], ["O", 0.9963, 0.3565, 0.3099], ["O", 0.4541, 0.0885, 0.5832], ["Pr", 0.7336, 0.6859, 0.3924], ["Mg", 0.2837, 0.1628, 0.9745], ["O", 0.8716, 0.6423, 0.7579], ["O", 0.3902, 0.3005, 0.2484], ["O", 0.7785, 0.7826, 0.0067], ["O", 0.2047, 0.7827, 0.0503], ["O", 0.9535, 0.9504, 0.8567], ["Pr", 0.6523, 0.3484, 0.9998], ["Pr", 0.3714, 0.8112, 0.9446], ["O", 0.2976, 0.2649, 0.6904], ["Mg", 0.9528, 0.6668, 0.6124], ["O", 0.6896, 0.2279, 0.5791], ["O", 0.3312, 0.9609, 0.2752], ["O", 0.3806, 0.8531, 0.7405], ["Pr", 0.3266, 0.0589, 0.744], ["O", 0.9935, 0.5154, 0.5401], ["O", 0.9768, 0.6091, 0.9973], ["Pr", 0.4699, 0.8101, 0.3203], ["Pr", 0.2913, 0.4982, 0.8386], ["Mg", 0.2733, 0.6184, 0.3543], ["Mg", 0.9086, 0.901, 0.3973], ["O", 0.4902, 0.4705, 0.7575], ["O", 0.7818, 0.4467, 0.3477], ["O", 0.5606, 0.0462, 0.3263], ["Pr", 0.2363, 0.7544, 0.6398], ["O", 0.9457, 0.232, 0.8798], ["Mg", 0.5523, 0.5879, 0.8637], ["Pr", 0.937, 0.4497, 0.8801], ["O", 0.7811, 0.869, 0.2853], ["O", 0.7963, 0.3892, 0.7415], ["O", 0.3412, 0.7308, 0.4605], ["O", 0.619, 0.0366, 0.0686], ["O", 0.1652, 0.1172, 0.8586], ["O", 0.836, 0.413, 0.0636], ["O", 0.1874, 0.1486, 0.111], ["Pr", 0.7461, 0.0679, 0.2249], ["Mg", 0.4895, 0.6275, 0.119], ["O", 0.8421, 0.6459, 0.2162], ["O", 0.3596, 0.6588, 0.2184], ["O", 0.0687, 0.9743, 0.3899], ["Mg", 0.5402, 0.8345, 0.6985], ["O", 0.8355, 0.0576, 0.4205], ["O", 0.1335, 0.6727, 0.2654], ["Pr", 0.6478, 0.0289, 0.5147], ["O", 0.5537, 0.611, 0.3616], ["Mg", 0.7294, 0.5534, 0.7365], ["Pr", 0.1509, 0.8719, 0.2258], ["O", 0.7014, 0.5442, 0.5632], ["Pr", 0.0063, 0.9838, 0.6675], ["O", 0.9908, 0.9026, 0.1125], ["O", 0.0047, 0.2071, 0.6187], ["Pr", 0.1625, 0.4006, 0.5777], ["Pr", 0.2981, 0.0504, 0.4528], ["O", 0.5816, 0.8292, 0.525], ["Mg", 0.6373, 0.8707, 0.0284], ["O", 0.9136, 0.7445, 0.466], ["Pr", 0.0093, 0.0864, 0.0125], ["O", 0.543, 0.4686, 0.1251], ["O", 0.6151, 0.1963, 0.8359], ["O", 0.2396, 0.4598, 0.0783], ["O", 0.2125, 0.2235, 0.4125], ["O", 0.6999, 0.5357, 0.9205], ["Pr", 0.7948, 0.179, 0.7525], ["Mg", 0.3945, 0.3935, 0.1028], ["Pr", 0.9998, 0.1632, 0.3997], ["Mg", 0.8609, 0.8013, 0.152], ["O", 0.4694, 0.3937, 0.4902], ["Mg", 0.848, 0.334, 0.2117], ["Pr", 0.821, 0.3888, 0.5395], ["O", 0.7942, 0.9829, 0.6686], ["O", 0.9218, 0.169, 0.1933], ["O", 0.4212, 0.2591, 0.0093], ["Pr", 0.0491, 0.7636, 0.9163], ["Mg", 0.8101, 0.5925, 0.0528], ["O", 0.2057, 0.9748, 0.6127], ["Pr", 0.5032, 0.2896, 0.6659], ["O", 0.222, 0.4622, 0.3822]]}, "structure_after_r2scan": {"lattice_angstrom": [[11.889, -0.036, 0.011], [-0.036, 11.0, 0.219], [0.011, 0.219, 11.629]], "sites_fractional": [["O", 0.4209, 0.599, 0.9621], ["Pr", 0.7734, 0.7896, 0.8356], ["O", 0.0572, 0.7821, 0.6763], ["O", 0.6102, 0.6887, 0.7305], ["Pr", 0.2133, 0.3391, 0.2036], ["Pr", 0.0269, 0.5681, 0.3414], ["O", 0.2815, 0.552, 0.6337], ["Pr", 0.4606, 0.1228, 0.1663], ["O", 0.4866, 0.7985, 0.1329], ["O", 0.6337, 0.2442, 0.1815], ["Mg", 0.5539, 0.0427, 0.9127], ["O", 0.3879, 0.0422, 0.945], ["Pr", 0.5023, 0.6072, 0.5681], ["O", 0.5734, 0.8641, 0.8908], ["O", 0.0987, 0.4063, 0.7853], ["Mg", 0.2274, 0.6305, 0.1124], ["Mg", 0.3391, 0.3563, 0.4263], ["Pr", 0.5813, 0.3939, 0.3085], ["O", 0.2303, 0.697, 0.8302], ["Mg", 0.0566, 0.2327, 0.7879], ["O", 0.027, 0.3669, 0.2757], ["O", 0.4549, 0.099, 0.5871], ["Pr", 0.7537, 0.6569, 0.3759], ["Mg", 0.2692, 0.1594, 0.9881], ["O", 0.8591, 0.6315, 0.7332], ["O", 0.3933, 0.2598, 0.3036], ["O", 0.7544, 0.7681, 0.04], ["O", 0.2121, 0.7963, 0.0428], ["O", 0.9253, 0.9536, 0.815], ["Pr", 0.6604, 0.3501, 0.9946], ["Pr", 0.3763, 0.8078, 0.934], ["O", 0.3138, 0.2832, 0.7057], ["Mg", 0.9593, 0.6604, 0.6071], ["O", 0.6956, 0.2159, 0.5866], ["O", 0.3428, 0.9763, 0.2769], ["O", 0.3904, 0.8671, 0.7313], ["Pr", 0.3128, 0.0729, 0.7441], ["O", 0.9925, 0.4993, 0.5364], ["O", 0.9427, 0.6547, 0.9603], ["Pr", 0.4893, 0.8346, 0.3372], ["Pr", 0.2865, 0.4888, 0.8281], ["Mg", 0.2915, 0.6189, 0.3468], ["Mg", 0.9205, 0.8937, 0.3853], ["O", 0.4968, 0.4748, 0.757], ["O", 0.7792, 0.4152, 0.3458], ["O", 0.5752, 0.032, 0.3334], ["Pr", 0.2473, 0.7627, 0.6354], ["O", 0.9235, 0.2312, 0.8888], ["Mg", 0.552, 0.5949, 0.8646], ["Pr", 0.9242, 0.4649, 0.8664], ["O", 0.7965, 0.8639, 0.2789], ["O", 0.7834, 0.3793, 0.7449], ["O", 0.3565, 0.7311, 0.4539], ["O", 0.6258, 0.0285, 0.0655], ["O", 0.1538, 0.1185, 0.8736], ["O", 0.8354, 0.4125, 0.0561], ["O", 0.1711, 0.1395, 0.1286], ["Pr", 0.7364, 0.0622, 0.2201], ["Mg", 0.5017, 0.6273, 0.1624], ["O", 0.8755, 0.6259, 0.2156], ["O", 0.3551, 0.5519, 0.2063], ["O", 0.0692, 0.9779, 0.3652], ["Mg", 0.5553, 0.8542, 0.7096], ["O", 0.8643, 0.031, 0.4747], ["O", 0.1638, 0.6948, 0.2612], ["Pr", 0.66, 0.022, 0.5194], ["O", 0.5684, 0.6265, 0.3218], ["Mg", 0.7158, 0.546, 0.7224], ["Pr", 0.1696, 0.9063, 0.2058], ["O", 0.697, 0.5364, 0.5489], ["Pr", 0.0029, 0.9794, 0.6308], ["O", 0.9959, 0.9083, 0.0877], ["O", 0.9962, 0.2088, 0.6255], ["Pr", 0.1555, 0.3914, 0.588], ["Pr", 0.3166, 0.0725, 0.4487], ["O", 0.5822, 0.8207, 0.5179], ["Mg", 0.6183, 0.8527, 0.0521], ["O", 0.9279, 0.7318, 0.4544], ["Pr", 0.9999, 0.1111, 0.0344], ["O", 0.5595, 0.4715, 0.117], ["O", 0.6115, 0.1968, 0.8479], ["O", 0.2135, 0.4714, 0.0435], ["O", 0.1993, 0.2337, 0.4435], ["O", 0.7042, 0.5494, 0.9107], ["Pr", 0.7846, 0.1526, 0.7655], ["Mg", 0.3962, 0.455, 0.0682], ["Pr", 0.0112, 0.1715, 0.3877], ["Mg", 0.8777, 0.7952, 0.1443], ["O", 0.4783, 0.4081, 0.4912], ["Mg", 0.8726, 0.3574, 0.2111], ["Pr", 0.8224, 0.3762, 0.546], ["O", 0.6962, 0.9618, 0.7107], ["O", 0.9026, 0.1727, 0.2078], ["O", 0.3718, 0.2812, 0.051], ["Pr", 0.0644, 0.7953, 0.9003], ["Mg", 0.8053, 0.5933, 0.0549], ["O", 0.2004, 0.9896, 0.6044], ["Pr", 0.5176, 0.2928, 0.6663], ["O", 0.2168, 0.4713, 0.3956]]}, "run_times": ["r²SCAN and HSE06 on the channel's crystal in our DFT code (4 atoms): 11 s on 16 vCPUs (Intel Xeon).", "melt, quench and vibrations of the glass with PET-MAD, 6 runs (99 atoms): 1,389 to 1,573 s each on 4 vCPUs (AMD EPYC).", "r²SCAN relaxation of the glass in our DFT code, 6 runs (99 atoms): 199 to 1,887 s each on 16 vCPUs (Intel Xeon).", "levels of the glass in our DFT code, once with HSE06 and twice with dielectric-dependent PBE0, 6 runs (99 atoms): 348 to 487 s each on 16 vCPUs (Intel Xeon).", "melt and quench of the insulator on the channel with PET-MAD, 10 runs (285 atoms): 791 to 1,974 s each on 16 vCPUs (AMD EPYC, Intel Xeon).", "r²SCAN relaxation of the stack in our DFT code, 10 runs (375 atoms): 391 to 1,023 s each on 16 vCPUs (AMD EPYC, Intel Xeon)."]}